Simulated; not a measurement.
{"formula": "SrPdAu2", "space_group": "R-3m", "property": "Bader charges", "method": {"name": "r²SCAN, with Bader's analysis of the density", "program": "our DFT code", "known_error": "In our tests on over 100 crystals, our DFT code's and VASP's mean charges of an element differed by 0.01 e in the median, and by about 0.3 e at most, in perchlorates, where our DFT code's match a calculation with all the electrons."}, "notes": ["Sites are numbered by element in the order of the structure's list, and are given only where an element's atoms differ by 0.05 e or more.", "A Bader charge is not an oxidation state: in a salt it's usually smaller, and in an alloy it also counts how the atoms share the space.", "Our own script averages the atoms' charges, and gives any maximum of the density on a bond between two like atoms of a non-metal or metalloid to those atoms.", "Electrons between the atoms, as in an electride, count as an atom's unless the density has a maximum there.", "The values leave out spin–orbit coupling."], "structure": {"cell": {"a": 5.636, "c": 27.504}, "sites": [["Sr", "3a", 0, 0, 0], ["Sr", "6c", 0, 0, 0.1412], ["Pd", "3b", 0, 0, 0.5], ["Pd", "6c", 0, 0, 0.3327], ["Au", "18h", 0.1659, 0.8341, 0.2506]], "relaxed_in": "r²SCAN", "starting_structure": "a calculated one from the Alexandria database"}, "values": {"mean_charges_e": {"Sr": 1.41, "Pd": -0.33, "Au": -0.54}, "charges_of_unlike_sites_e": {"Sr1": 1.45, "Sr2": 1.39, "Pd1": -0.49, "Pd2": -0.26}, "mean_basin_volumes_Å3": {"Sr": 18.4, "Pd": 19.9, "Au": 22.9}}, "ground_state": {"method": "r²SCAN", "program": "our DFT code", "energy_above_hull_meV_per_atom": 33, "magnetic_order": "none"}, "run_times": {"this_property": ["Our DFT code, r²SCAN single point with Bader charges (12 atoms, 392 k-points): 34 s on 4 vCPUs (AMD EPYC)."]}}